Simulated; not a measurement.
{"formula": "BaY3(BO3)4", "space_group": "R32", "property": "magnetic ground state among collinear orders", "method": {"name": "r²SCAN", "program": "dft", "known_error": "On oxides and halides that come out as metals without a U in our tests, it told rightly whether a magnet has a net moment or is an antiferromagnet in 25 of 44, and gave moments to 32 of 38 that have no magnetic order. Its competing phases and elements may have used one too. Put on one zero, their energies agreed within 0.13 meV per atom in nine of ten, but about one magnetic run in fifty ended in another state."}, "notes": ["The moments are spins alone, and a site's is that within a sphere whose radius is about 0.4 of its atom's shortest bond.", "A label such as O1 counts that element's sites, in the structure's order.", "Without a U, r²SCAN can turn an insulating oxide or halide with moments into a metal.", "r²SCAN can give a metal moments that are too large, or that the real one lacks, and can choose the wrong order."], "caution": "Some of these results are doubtful; see the notes after them.", "values": {"magnetic_order": "ferromagnetic", "kind_of_order_is_decided_in_this_method": false, "net_moment_μB_per_formula_unit": 1.0, "magnetisation_T": 0.044, "site_moments_μB": {"O1": 0.04, "O2": 0.04, "O3": 0.08}, "spin_polarisation_at_fermi_level_percent": -99, "whole_band_gap_of_the_insulating_spin_eV": 5.67, "list_of_orders": [{"order": "parallel spins", "energy_meV_per_magnetic_atom": 0}, {"order": "no moments", "energy_meV_per_magnetic_atom": 4.7}]}, "structure": {"cell": {"a": 10.252, "c": 8.785}, "sites": [["Ba", "3a", 0, 0, 0], ["Y", "9d", 0.545, 0, 0], ["B", "3b", 0, 0, 0.5], ["B", "9e", 0.4542, 0, 0.5], ["O", "9e", 0.5891, 0, 0.5], ["O", "9e", 0.8654, 0, 0.5], ["O", "18f", 0.0105, 0.2119, 0.1886]], "relaxed_in": "r²SCAN", "starting_structure": "a calculated one from the Alexandria database"}, "ground_state": {"method": "r²SCAN", "program": "dft", "energy_above_hull_meV_per_atom": 77}, "notes_on_the_results": {"notes": ["By their coarse meshes of k-points, the list's energies can be several meV off.", "The polarisation is averaged over about 0.1 eV, and is negative since it favours the minority spin.", "The magnetic order is undecided, since no order with opposed spins was tried. The values are for parallel spins.", "This is the lowest state found from two collinear starts. The list's distances and energies, per O, are from rougher runs with fewer k-points, on the structure relaxed from parallel spins. With the two compared states relaxed and with the full k-points, the best other state lies 4.5 meV per O higher.", "The ground state's Fermi level lies about 0.3 eV below a gap of about 5.3 eV, with 1 hole between them for every 20 atoms. A functional without exact exchange, or a high symmetry, can spread out a carrier that the real crystal traps. It is a half-metal, with its gap in the majority spin."]}}